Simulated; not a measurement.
{"formula": "La2Rh4BiAs3", "space_group": "P-4m2", "property": "Bader charges", "method": {"name": "r²SCAN, with Bader's analysis of the density", "program": "our DFT code", "known_error": "In our tests on over 100 crystals, our DFT code's and VASP's mean charges of an element differed by 0.01 e in the median, and by about 0.3 e at most, in perchlorates, where our DFT code's match a calculation with all the electrons."}, "notes": ["Sites are numbered by element in the order of the structure's list, and are given only where an element's atoms differ by 0.05 e or more.", "A Bader charge is not an oxidation state: in a salt it's usually smaller, and in an alloy it also counts how the atoms share the space.", "Our own script averages the atoms' charges, and gives any maximum of the density on a bond between two like atoms of a non-metal or metalloid to those atoms.", "Electrons between the atoms, as in an electride, count as an atom's unless the density has a maximum there.", "The values leave out spin–orbit coupling."], "caution": "The crystal's structure or ground state is in some doubt; see the notes after the results.", "structure": {"cell": {"a": 4.255, "c": 10.897}, "sites": [["La", "2g", 0, 0.5, 0.2364], ["Rh", "1a", 0, 0, 0], ["Rh", "1b", 0.5, 0.5, 0], ["Rh", "2g", 0, 0.5, 0.6526], ["Bi", "1c", 0.5, 0.5, 0.5], ["As", "1d", 0, 0, 0.5], ["As", "2g", 0, 0.5, 0.8729]], "relaxed_in": "r²SCAN", "starting_structure": "a calculated one from the Alexandria database"}, "values": {"mean_charges_e": {"La": 1.58, "Rh": -0.57, "Bi": 0.29, "As": -0.39}, "charges_of_unlike_sites_e": {"Rh1": -0.39, "Rh2": -0.39, "Rh3": -0.75, "As1": -0.43, "As2": -0.37}, "mean_basin_volumes_Å3": {"La": 21.2, "Rh": 19.3, "Bi": 21.8, "As": 18.7}}, "ground_state": {"method": "r²SCAN", "program": "our DFT code", "energy_above_hull_meV_per_atom": 100, "magnetic_order": "none", "kind_of_order_is_decided_in_this_method": false}, "notes_on_the_results": {"notes": ["The remaining notes are on the crystal's structure and ground state.", "The magnetic order is undecided, since the lowest states are too close to rank with confidence."]}, "run_times": {"this_property": ["Our DFT code, r²SCAN single point with Bader charges (10 atoms, 512 k-points): 64 s on 4 vCPUs (AMD EPYC)."]}}